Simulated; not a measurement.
{"formula": "KNaSnS2", "space_group": "C2/m", "property": "spin–orbit splittings at the band edges", "method": {"name": "r²SCAN with spin–orbit coupling", "program": "dft", "known_error": "In our tests on 11 semiconductors with no atom heavier than tellurium, r²SCAN's split-off energies were typically 5% under the measured ones (in Carrier and Wei, arXiv:cond-mat/0403409), while its gaps are usually too narrow, and its spin splittings have had only one test against measurement (Sakano et al., arXiv:1205.3005)."}, "notes": ["The bands, and so the gap, were made self-consistent with spin–orbit coupling, with no atom moved.", "The crystal has an inversion, which with time reversal keeps every level twofold, so no band's spins are split.", "Coordinates of k are in the reciprocal axes of the conventional cell.", "The remaining notes are on the crystal's structure and ground state.", "The gap in r²SCAN+rVV10 is typically 20 to 30% too narrow, by our tests."], "caution": "The crystal's structure or ground state is in some doubt; see the notes after the results.", "structure": {"cell": {"a": 20.026, "b": 3.94, "c": 7.206, "beta": 103.07}, "sites": [["K", "4i", 0.0678, 0, 0.2871], ["Na", "4i", 0.2507, 0, 0.7324], ["Sn", "4i", 0.4017, 0, 0.2048], ["S", "4i", 0.161, 0, 0.9978], ["S", "4i", 0.3381, 0, 0.4555]], "relaxed_in": "r²SCAN+rVV10", "starting_structure": "a calculated one from the Alexandria database"}, "values": {"r²SCAN_gap_without_the_coupling_eV": 1.89, "r²SCAN_gap_with_the_coupling_eV": 1.88, "valence_top_at": "near k = (0.5, 0, 0.04)", "conduction_bottom_at": "Γ", "valence_spin_splitting_meV": 0, "valence_spin_splitting_coefficient_α_eV_Å": 0, "conduction_spin_splitting_meV": 0, "conduction_spin_splitting_coefficient_α_eV_Å": 0}, "ground_state": {"method": "r²SCAN+rVV10", "program": "dft", "energy_above_hull_meV_per_atom": 59, "magnetic_order": "none"}, "notes_on_the_results": {"notes": ["Without the coupling, neither edge is a threefold level that lies clear of the other bands, so no split-off energy is given.", "The remaining notes are on the crystal's structure and ground state.", "The crystal's relaxation moved far from the starting structure."]}, "run_times": {"this_property": ["r²SCAN single point, 2 runs (10 atoms): 7 s (36 k-points) and 16 s (150 k-points) on 4 vCPUs (Intel Xeon).", "r²SCAN single point with band energies (10 atoms, 36 k-points, bands at 99 k-points): 9 s on 16 vCPUs (Intel Xeon).", "r²SCAN single point with band energies, 2 runs (10 atoms, 36 k-points): 8 s (bands at 15 k-points) and 9 s (bands at 20 k-points) on 4 vCPUs (Intel Xeon).", "r²SCAN+SOC single point with band energies (10 atoms, 36 k-points, with a search for the band edges over many further k-points): 11 s on 16 vCPUs (Intel Xeon).", "Together these used 8.0 vCPU-minutes."]}}